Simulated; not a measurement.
{"material": "Ge/In₀.₃₁₂₅Ga₀.₆₈₇₅As₀.₃₁₂₅P₀.₆₈₇₅ on AlAs₀.₉₃₇₅P₀.₀₆₂₅(110)", "family": "junctions between semiconductors of different families", "design": {"substrate": "AlAs0.9375P0.0625", "face": "110", "first": "Ge", "second": "In0.3125Ga0.6875As0.3125P0.6875"}, "junction": "Ge/In₀.₃₁₂₅Ga₀.₆₈₇₅As₀.₃₁₂₅P₀.₆₈₇₅ on AlAs₀.₉₃₇₅P₀.₀₆₂₅(110)", "substrate": "AlAs0.9375P0.0625", "face": "110", "method": "VASP. Each layer is strained to the substrate's lattice and relaxed in r²SCAN+rVV10. Its band edges are HSE06's, plus the shift that spin–orbit coupling gives the valence edge in r²SCAN. A superlattice of the two, relaxed in r²SCAN, lines them up. An alloy's conduction edge is the centre of its lowest unfolded valley. Its valence edge comes from the centre of its cell's three top levels, split again by the standard three-band formula, with its parents' calculated splitting under this strain and the cell's own strength of spin–orbit coupling.", "check_against_measurements": {"summary": "Against 14 measured junctions between families, the barrier for holes missed by 0.38 eV on average and by up to 0.75. Ten have germanium or its tin alloy as one side, six of them from one laboratory, and all ten steps came out too large in size. Only two join a III–V to a II–VI, and both came out about 0.2 eV too small. The other two, with silicon and copper chloride, came out 0.6 eV too small, and silicon-rich layers were left out of these rules after that was seen. Ten were measured on (001), where the offset depends on the interface's make-up, and all were calculated on (110). Barriers for electrons missed by 0.34 on average, their changes were no better than predicting none, and the gaps weren't scored.", "properties": {"barrier for holes": {"bar": "missed, with values 0.38 eV off on average against a bar of 0.34, though its error in a change is 0.17 where predicting no change has 0.49", "least_change_taken_as_resolved": "0.65 eV"}}, "failed": {"barrier for electrons": "an error in a change of 0.34 eV, against a bar of 0.17 and 0.33 for predicting no change"}}, "limits": "The atoms are at rest and the interfaces abrupt. Each layer is taken as coherent and uniform, whether or not it could be grown so. This method's gaps are mostly too small, by up to about 0.3 eV in cubic III–V compounds, 0.5 in cubic II–VI ones and 0.9 in ZnO, so it can close a narrow gap that is really open. Real interfaces between families mix and dope each other, which is left out. Against the centre of the top levels in cells of 256 atoms, in r²SCAN without spin–orbit coupling, an alloy's valence edge was mostly within 0.04 eV, but up to 0.12 too low in alloys of very unlike anions, whose highest, partly localised level lay up to 0.18 above it. The small cell also mixes the valleys, so the conduction edge can lie 0.3 eV above the cell's lowest level, and is then uncertain by about 0.1.", "definition": "A barrier is the step in energy that a carrier meets in passing from the first layer into the second, as the mean of the superlattice's two interfaces. For electrons it is the second layer's conduction edge less the first's, and for holes the first layer's valence edge less the second's.", "barriers_eV": {"HSE06": {"electrons": 0.128, "holes": 0.797}, "HSE06 with spin–orbit coupling": {"electrons": 0.128, "holes": 0.837}}, "alignment_as_calculated": "of type I, with both carriers in the first layer, though its smaller barrier is near enough to zero for the method's error to change the type", "first_layer": {"material": "Ge", "cell": "four atoms", "unstrained_a_by_Vegards_law_A": 5.65, "mean_strain_in_plane_percent": 0.05, "strain_along_growth_axis_percent": 0.01, "mean_tensile_stress_in_plane_GPa": 0.0, "mean_bond_lengths_A": {"Ge–Ge": 2.447}, "band_gap_eV": {"HSE06": 0.803, "HSE06 with spin–orbit coupling": 0.708}, "HSE06_valleys_above_conduction_edge_eV": {"L": [-0.0, -0.0, 0.0, 0.0], "Γ": [0.08], "Δ": [0.24, 0.24, 0.25], "X": [0.44, 0.44, 0.44]}, "r2SCAN_splitting_of_top_two_valence_bands_eV": 0.002, "structure_before_relaxing": {"cell_A": [[3.997, 0.0, 0.0], [0.0, 5.653, 0.0], [0.0, 0.0, 3.994]], "symbols": ["Ge", "Ge", "Ge", "Ge"], "positions_A": [[0.0, 0.0, 0.998], [0.0, 1.413, 2.995], [1.999, 2.826, 2.995], [1.999, 4.24, 0.998]]}, "structure_after_relaxing": {"cell_A": [[3.997, 0.0, 0.0], [0.0, 5.653, 0.0], [0.0, 0.0, 3.996]], "symbols": ["Ge", "Ge", "Ge", "Ge"], "positions_A": [[-0.0, -0.0, 0.999], [0.0, 1.413, 2.997], [1.999, 2.826, 2.997], [1.999, 4.24, 0.999]]}}, "second_layer": {"material": "In0.3125Ga0.6875As0.3125P0.6875", "cell": "one special quasirandom structure of 32 atoms", "unstrained_a_by_Vegards_law_A": 5.642, "mean_strain_in_plane_percent": 0.19, "strain_along_growth_axis_percent": -0.16, "mean_tensile_stress_in_plane_GPa": 0.4, "mean_bond_lengths_A": {"Ga–As": 2.446, "Ga–P": 2.383, "In–As": 2.588, "In–P": 2.528}, "band_gap_eV": {"HSE06": 1.728, "HSE06 with spin–orbit coupling": 1.673}, "HSE06_valleys_above_conduction_edge_eV": {"Γ": [0.0], "L": [0.31, 0.31, 0.35, 0.33], "X": [0.44, 0.44, 0.36], "Δ": [0.46, 0.46, 0.36]}, "splitting_of_top_two_valence_bands_from_its_parents_under_this_strain_eV": 0.014, "small_cells_own_highest_level_above_the_valence_edge_eV": 0.024, "structure_before_relaxing": {"cell_A": [[7.995, 0.0, 0.0], [0.0, 11.306, 0.0], [0.0, 0.0, 7.97]], "symbols": ["In", "P", "Ga", "P", "Ga", "As", "In", "P", "In", "P", "Ga", "As", "In", "P", "In", "P", "Ga", "P", "Ga", "P", "Ga", "P", "Ga", "P", "Ga", "P", "Ga", "As", "Ga", "As", "Ga", "As"], "positions_A": [[0.0, 0.0, 0.996], [0.0, 1.413, 2.989], [1.999, 2.826, 2.989], [1.999, 4.24, 0.996], [0.0, 0.0, 4.981], [0.0, 1.413, 6.973], [1.999, 2.826, 6.973], [1.999, 4.24, 4.981], [0.0, 5.653, 0.996], [0.0, 7.066, 2.989], [1.999, 8.48, 2.989], [1.999, 9.893, 0.996], [0.0, 5.653, 4.981], [0.0, 7.066, 6.973], [1.999, 8.48, 6.973], [1.999, 9.893, 4.981], [3.997, 0.0, 0.996], [3.997, 1.413, 2.989], [5.996, 2.826, 2.989], [5.996, 4.24, 0.996], [3.997, 0.0, 4.981], [3.997, 1.413, 6.973], [5.996, 2.826, 6.973], [5.996, 4.24, 4.981], [3.997, 5.653, 0.996], [3.997, 7.066, 2.989], [5.996, 8.48, 2.989], [5.996, 9.893, 0.996], [3.997, 5.653, 4.981], [3.997, 7.066, 6.973], [5.996, 8.48, 6.973], [5.996, 9.893, 4.981]]}, "structure_after_relaxing": {"cell_A": [[7.995, 0.0, 0.0], [0.0, 11.306, 0.0], [0.0, 0.0, 7.966]], "symbols": ["In", "P", "Ga", "P", "Ga", "As", "In", "P", "In", "P", "Ga", "As", "In", "P", "In", "P", "Ga", "P", "Ga", "P", "Ga", "P", "Ga", "P", "Ga", "P", "Ga", "As", "Ga", "As", "Ga", "As"], "positions_A": [[-0.032, 0.048, 1.071], [0.0, 1.561, 3.083], [2.05, 2.817, 3.008], [2.089, 4.24, 1.115], [0.013, 0.029, 4.889], [-0.089, 1.456, 6.868], [2.088, 2.861, 6.964], [2.099, 4.262, 4.87], [-0.03, 5.639, 1.039], [0.009, 7.232, 2.998], [2.059, 8.476, 3.045], [2.108, 9.919, 1.094], [-0.04, 5.627, 4.941], [-0.09, 7.116, 6.965], [2.007, 8.504, 6.905], [2.011, 10.009, 4.869], [4.036, 0.064, 1.028], [4.008, 1.42, 2.995], [5.952, 2.799, 3.012], [5.899, 4.131, 1.024], [3.988, 0.032, 4.944], [4.078, 1.315, 6.965], [5.893, 2.833, 6.949], [5.881, 4.154, 4.954], [4.022, 5.601, 1.089], [4.011, 7.038, 3.013], [5.954, 8.424, 3.005], [5.893, 9.807, 1.011], [4.025, 5.599, 4.897], [4.075, 6.92, 6.958], [5.982, 8.453, 6.944], [5.985, 9.9, 4.948]]}}, "superlattice_before_relaxing": {"cell_A": [[7.995, 0.0, 0.0], [0.0, 11.306, 0.0], [0.0, 0.0, 31.915]], "symbols": ["Ge", "Ge", "Ge", "Ge", "Ge", "Ge", "Ge", "Ge", "Ge", "Ge", "Ge", "Ge", "Ge", "Ge", "Ge", "Ge", "Ge", "Ge", "Ge", "Ge", "Ge", "Ge", "Ge", "Ge", "Ge", "Ge", "Ge", "Ge", "Ge", "Ge", "Ge", "Ge", "Ge", "Ge", "Ge", "Ge", "Ge", "Ge", "Ge", "Ge", "Ge", "Ge", "Ge", "Ge", "Ge", "Ge", "Ge", "Ge", "Ge", "Ge", "Ge", "Ge", "Ge", "Ge", "Ge", "Ge", "Ge", "Ge", "Ge", "Ge", "Ge", "Ge", "Ge", "Ge", "In", "P", "Ga", "P", "Ga", "As", "In", "P", "In", "P", "Ga", "As", "In", "P", "In", "P", "Ga", "P", "Ga", "P", "Ga", "P", "Ga", "P", "Ga", "P", "Ga", "As", "Ga", "As", "Ga", "As", "In", "P", "Ga", "P", "Ga", "As", "In", "P", "In", "P", "Ga", "As", "In", "P", "In", "P", "Ga", "P", "Ga", "P", "Ga", "P", "Ga", "P", "Ga", "P", "Ga", "As", "Ga", "As", "Ga", "As"], "positions_A": [[7.995, 11.306, 0.999], [7.995, 1.413, 2.997], [1.999, 2.826, 2.997], [1.999, 4.24, 0.999], [7.995, 11.306, 4.995], [7.995, 1.413, 6.992], [1.999, 2.826, 6.992], [1.999, 4.24, 4.995], [7.995, 11.306, 8.99], [7.995, 1.413, 10.988], [1.999, 2.826, 10.988], [1.999, 4.24, 8.99], [7.995, 11.306, 12.986], [7.995, 1.413, 14.984], [1.999, 2.826, 14.984], [1.999, 4.24, 12.986], [7.995, 5.653, 0.999], [7.995, 7.066, 2.997], [1.999, 8.479, 2.997], [1.999, 9.893, 0.999], [7.995, 5.653, 4.995], [7.995, 7.066, 6.992], [1.999, 8.479, 6.992], [1.999, 9.893, 4.995], [7.995, 5.653, 8.99], [7.995, 7.066, 10.988], [1.999, 8.479, 10.988], [1.999, 9.893, 8.99], [7.995, 5.653, 12.986], [7.995, 7.066, 14.984], [1.999, 8.479, 14.984], [1.999, 9.893, 12.986], [3.997, 11.306, 0.999], [3.997, 1.413, 2.997], [5.996, 2.826, 2.997], [5.996, 4.24, 0.999], [3.997, 11.306, 4.995], [3.997, 1.413, 6.992], [5.996, 2.826, 6.992], [5.996, 4.24, 4.995], [3.997, 11.306, 8.99], [3.997, 1.413, 10.988], [5.996, 2.826, 10.988], [5.996, 4.24, 8.99], [3.997, 11.306, 12.986], [3.997, 1.413, 14.984], [5.996, 2.826, 14.984], [5.996, 4.24, 12.986], [3.997, 5.653, 0.999], [3.997, 7.066, 2.997], [5.996, 8.479, 2.997], [5.996, 9.893, 0.999], [3.997, 5.653, 4.995], [3.997, 7.066, 6.992], [5.996, 8.479, 6.992], [5.996, 9.893, 4.995], [3.997, 5.653, 8.99], [3.997, 7.066, 10.988], [5.996, 8.479, 10.988], [5.996, 9.893, 8.99], [3.997, 5.653, 12.986], [3.997, 7.066, 14.984], [5.996, 8.479, 14.984], [5.996, 9.893, 12.986], [7.963, 0.048, 17.053], [0.0, 1.561, 19.065], [2.05, 2.817, 18.99], [2.089, 4.24, 17.098], [0.013, 0.029, 20.872], [7.906, 1.456, 22.851], [2.088, 2.861, 22.947], [2.099, 4.262, 20.852], [7.964, 5.639, 17.021], [0.009, 7.232, 18.981], [2.059, 8.476, 19.028], [2.108, 9.919, 17.077], [7.954, 5.627, 20.924], [7.905, 7.116, 22.948], [2.007, 8.504, 22.887], [2.011, 10.009, 20.852], [4.036, 0.064, 17.01], [4.008, 1.42, 18.977], [5.952, 2.799, 18.994], [5.899, 4.131, 17.006], [3.988, 0.032, 20.927], [4.078, 1.315, 22.947], [5.893, 2.833, 22.931], [5.881, 4.154, 20.936], [4.022, 5.601, 17.071], [4.011, 7.038, 18.996], [5.954, 8.424, 18.987], [5.893, 9.807, 16.993], [4.025, 5.599, 20.879], [4.075, 6.92, 22.941], [5.982, 8.453, 22.926], [5.985, 9.9, 20.931], [7.963, 0.048, 25.019], [0.0, 1.561, 27.031], [2.05, 2.817, 26.957], [2.089, 4.24, 25.064], [0.013, 0.029, 28.838], [7.906, 1.456, 30.817], [2.088, 2.861, 30.913], [2.099, 4.262, 28.818], [7.964, 5.639, 24.987], [0.009, 7.232, 26.947], [2.059, 8.476, 26.994], [2.108, 9.919, 25.043], [7.954, 5.627, 28.89], [7.905, 7.116, 30.914], [2.007, 8.504, 30.853], [2.011, 10.009, 28.818], [4.036, 0.064, 24.976], [4.008, 1.42, 26.943], [5.952, 2.799, 26.96], [5.899, 4.131, 24.973], [3.988, 0.032, 28.893], [4.078, 1.315, 30.914], [5.893, 2.833, 30.898], [5.881, 4.154, 28.903], [4.022, 5.601, 25.037], [4.011, 7.038, 26.962], [5.954, 8.424, 26.953], [5.893, 9.807, 24.959], [4.025, 5.599, 28.845], [4.075, 6.92, 30.907], [5.982, 8.453, 30.893], [5.985, 9.9, 28.897]]}, "superlattice_after_relaxing": {"cell_A": [[7.995, 0.0, 0.0], [0.0, 11.306, 0.0], [0.0, 0.0, 31.915]], "symbols": ["Ge", "Ge", "Ge", "Ge", "Ge", "Ge", "Ge", "Ge", "Ge", "Ge", "Ge", "Ge", "Ge", "Ge", "Ge", "Ge", "Ge", "Ge", "Ge", "Ge", "Ge", "Ge", "Ge", "Ge", "Ge", "Ge", "Ge", "Ge", "Ge", "Ge", "Ge", "Ge", "Ge", "Ge", "Ge", "Ge", "Ge", "Ge", "Ge", "Ge", "Ge", "Ge", "Ge", "Ge", "Ge", "Ge", "Ge", "Ge", "Ge", "Ge", "Ge", "Ge", "Ge", "Ge", "Ge", "Ge", "Ge", "Ge", "Ge", "Ge", "Ge", "Ge", "Ge", "Ge", "In", "P", "Ga", "P", "Ga", "As", "In", "P", "In", "P", "Ga", "As", "In", "P", "In", "P", "Ga", "P", "Ga", "P", "Ga", "P", "Ga", "P", "Ga", "P", "Ga", "As", "Ga", "As", "Ga", "As", "In", "P", "Ga", "P", "Ga", "As", "In", "P", "In", "P", "Ga", "As", "In", "P", "In", "P", "Ga", "P", "Ga", "P", "Ga", "P", "Ga", "P", "Ga", "P", "Ga", "As", "Ga", "As", "Ga", "As"], "positions_A": [[7.959, 11.358, 1.043], [7.979, 1.541, 2.991], [1.989, 2.953, 3.016], [1.989, 4.366, 1.032], [7.997, 11.421, 4.986], [7.994, 1.532, 6.984], [1.998, 2.943, 7.023], [1.996, 4.345, 5.023], [7.993, 11.419, 8.976], [7.995, 1.51, 10.978], [1.994, 2.932, 11.023], [1.998, 4.353, 9.023], [7.994, 11.433, 12.993], [7.995, 1.561, 14.968], [2.038, 2.911, 14.997], [2.009, 4.366, 13.014], [7.947, 5.721, 1.025], [7.978, 7.191, 2.991], [1.999, 8.599, 3.015], [2.004, 10.026, 1.042], [7.998, 5.769, 4.985], [7.994, 7.183, 6.982], [2.0, 8.593, 7.017], [1.997, 9.998, 5.018], [7.993, 5.767, 8.975], [7.995, 7.179, 10.964], [1.995, 8.604, 11.011], [1.999, 10.011, 9.008], [7.995, 5.771, 12.953], [7.995, 7.156, 14.942], [2.039, 8.501, 14.947], [2.011, 10.018, 13.017], [4.034, 11.38, 0.988], [4.004, 1.552, 2.961], [5.996, 2.959, 3.006], [5.983, 4.241, 0.929], [3.988, 11.425, 4.967], [3.995, 1.529, 6.979], [5.994, 2.944, 7.004], [5.995, 4.365, 5.006], [3.998, 11.423, 8.984], [3.998, 1.528, 10.988], [6.002, 2.931, 11.024], [5.996, 4.35, 9.017], [4.001, 11.436, 12.994], [4.001, 1.45, 15.05], [5.962, 2.919, 15.02], [5.988, 4.365, 13.022], [4.024, 5.703, 1.034], [4.006, 7.191, 2.988], [5.99, 8.608, 3.03], [5.99, 9.909, 0.974], [3.989, 5.765, 4.985], [3.995, 7.176, 6.99], [5.992, 8.594, 7.004], [5.992, 10.02, 5.016], [3.998, 5.768, 8.995], [3.998, 7.196, 10.985], [6.001, 8.601, 11.006], [5.995, 10.007, 9.002], [3.999, 5.772, 12.967], [4.0, 7.036, 15.045], [5.96, 8.505, 14.948], [5.987, 10.015, 13.013], [7.997, 0.002, 17.014], [0.002, 1.443, 19.08], [2.049, 2.694, 18.965], [2.092, 4.101, 17.035], [0.009, -0.087, 20.877], [7.903, 1.335, 22.86], [2.082, 2.744, 22.913], [2.097, 4.154, 20.817], [8.003, 5.575, 16.986], [0.008, 7.111, 18.995], [2.049, 8.348, 19.013], [2.093, 9.771, 17.027], [7.95, 5.509, 20.935], [7.905, 6.999, 22.958], [2.005, 8.391, 22.86], [2.009, 9.9, 20.822], [3.995, -0.006, 17.025], [3.997, 1.298, 19.013], [5.947, 2.678, 18.998], [5.908, 4.114, 17.073], [3.987, -0.084, 20.946], [4.077, 1.201, 22.954], [5.892, 2.716, 22.922], [5.877, 4.037, 20.935], [3.994, 5.557, 17.031], [3.998, 6.92, 19.006], [5.951, 8.298, 18.976], [5.903, 9.778, 17.031], [4.024, 5.486, 20.883], [4.073, 6.81, 22.937], [5.986, 8.337, 22.916], [5.982, 9.782, 20.919], [7.966, -0.066, 25.037], [0.005, 1.458, 27.049], [2.055, 2.711, 26.925], [2.091, 4.125, 25.029], [0.021, -0.105, 28.834], [7.918, 1.295, 30.853], [2.062, 2.787, 30.904], [2.105, 4.146, 28.784], [7.966, 5.526, 25.002], [0.01, 7.112, 26.973], [2.06, 8.354, 26.97], [2.109, 9.8, 25.022], [7.967, 5.511, 28.927], [7.912, 7.002, 30.979], [1.972, 8.489, 30.896], [2.012, 9.884, 28.782], [4.037, -0.053, 24.974], [4.012, 1.308, 26.932], [5.954, 2.692, 26.928], [5.901, 4.02, 24.95], [3.99, -0.094, 28.871], [4.076, 1.259, 30.854], [5.928, 2.747, 30.865], [5.897, 4.04, 28.863], [4.022, 5.485, 25.025], [4.015, 6.917, 26.948], [5.956, 8.304, 26.939], [5.897, 9.692, 24.95], [4.034, 5.484, 28.837], [4.074, 6.941, 30.832], [6.025, 8.429, 30.939], [5.997, 9.78, 28.874]]}, "run_times": ["r²SCAN+rVV10 relaxation of a strained layer in VASP, 2 runs (4 to 32 atoms): 179 to 1,826 s each on 16 vCPUs (AMD EPYC).", "r²SCAN and HSE06 levels of a strained layer in VASP, 2 runs (4 to 32 atoms): 234 to 2,226 s each on 16 vCPUs (AMD EPYC).", "r²SCAN levels of a strained layer, without and with spin–orbit coupling, in VASP, 2 runs (4 to 32 atoms): 52 to 895 s each on 16 vCPUs (AMD EPYC, Intel Xeon).", "r²SCAN relaxation of the superlattice in VASP (128 atoms): 3,913 s on 60 vCPUs (AMD EPYC)."]}